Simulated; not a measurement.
{"formula": "Sr5SnTe6", "space_group": "C2/m", "property": "spin–orbit splittings at the band edges", "method": {"name": "r²SCAN with spin–orbit coupling", "program": "dft", "known_error": "In our tests on 11 semiconductors with no atom heavier than tellurium, r²SCAN's split-off energies were typically 5% under the measured ones (in Carrier and Wei, arXiv:cond-mat/0403409), while its gaps are usually too narrow, and its spin splittings have had only one test against measurement (Sakano et al., arXiv:1205.3005)."}, "notes": ["The bands, and so the gap, were made self-consistent with spin–orbit coupling, with no atom moved.", "The crystal has an inversion, which with time reversal keeps every level twofold, so no band's spins are split.", "Coordinates of k are in the reciprocal axes of the conventional cell.", "The remaining notes are on the crystal's structure and ground state.", "The gap in r²SCAN+rVV10 is typically 20 to 30% too narrow, by our tests."], "values": {"r²SCAN_gap_without_the_coupling_eV": 2.16, "r²SCAN_gap_with_the_coupling_eV": 2.11, "valence_top_at": "near k = (0.21, 0, 0.25)", "conduction_bottom_at": "zone-boundary point k = (0.5, 0.5, −0.5)", "valence_spin_splitting_meV": 0, "valence_spin_splitting_coefficient_α_eV_Å": 0, "conduction_spin_splitting_meV": 0, "conduction_spin_splitting_coefficient_α_eV_Å": 0}, "structure": {"cell": {"a": 8.113, "b": 14.05, "c": 8.114, "beta": 109.47}, "sites": [["Sr", "2a", 0, 0, 0], ["Sr", "4g", 0, 0.333, 0], ["Sr", "4h", 0, 0.1665, 0.5], ["Sn", "2d", 0, 0.5, 0.5], ["Te", "4i", 0.2551, 0, 0.7461], ["Te", "8j", 0.2456, 0.3364, 0.7462]], "relaxed_in": "r²SCAN+rVV10", "starting_structure": "a calculated one from the Alexandria database"}, "ground_state": {"method": "r²SCAN+rVV10", "program": "dft", "energy_above_hull_meV_per_atom": 24, "magnetic_order": "none"}, "notes_on_the_results": {"notes": ["Without the coupling, neither edge is a threefold level that lies clear of the other bands, so no split-off energy is given."]}, "run_times": {"this_property": ["r²SCAN single point, 2 runs (12 atoms): 11 s (3×3×3 k-mesh) and 19 s (96 k-points) on 4 vCPUs (AMD EPYC).", "r²SCAN single point with band energies, 2 runs (12 atoms, 3×3×3 k-mesh): 13 s (bands at 76 k-points) and 14 s (bands at 90 k-points) on 16 vCPUs (AMD EPYC).", "r²SCAN+SOC single point with band energies (12 atoms, 3×3×3 k-mesh, with a search for the band edges over many further k-points): 20 s on 16 vCPUs (AMD EPYC).", "Together these used 15 vCPU-minutes."]}}